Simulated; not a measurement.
{"material": "amorphous SiO₂/largely crystalline HfO₂ with an oxide layer of 50% Sn and 50% Ti, at 10.9×10¹⁴ cations/cm²", "family": "thinner and thicker dipole layers between amorphous silica and largely crystalline hafnia", "design": {"dopant": "Ti", "codopant": "Sn", "share": 50, "cations": 12}, "added_cations_1e14_per_cm2": {"Sn": 5.44, "Ti": 5.44}, "method": "Learned potentials made this structure. NEP89 quenched the two films, and PET-MAD relaxed them, and then, with every mass set to 25 u, melted the middle of the stack at 5000 K, held it at 3200 K for 4.5 ps, cooled it to 1400 K in 9 ps and then to 100 K, and relaxed it. r²SCAN at 500 eV (PAW, Γ point, dipole correction) then relaxed it for up to 12 steps, towards 0.12 eV/Å. Atoms tagged 0 stayed where the potentials put them, and those tagged 2 moved as one body. The undoped stacks' and crystalline oxides' values were calculated beforehand in the DFT code, with the same PAW files. A threshold shift is the vacuum step of a blank, which is the same stack with a layer of HfO₂, less this stack's. The blank's layer has as many cations as this one. What HSE06 adds to the blank is taken from a blank with eight. No cell was tested for whether bonds still join the silica to the hafnia.", "check_against_measurements": "At this dose the method failed its check. With La, Al and Y, mean shifts from the blank were 0.37 V off, where predicting no shift gives 0.29, though the three came out in the measured order. From the stack with no layer, which wasn't the check's zero, they were 0.20 V off. The measured values were interpolated or scaled from other doses, and the other elements and quantities are unchecked at this one. No measured shift was compared for Sn. Measured with Ti alone, in other stacks: about +0.25 V for 1 nm of its oxide (Maeng et al., Applied Physics Letters 96, 082905, 2010).", "limits": "There is no silicon channel, gate metal or fixed charge, and the layer was put at the interface by hand. The potentials have no explicit long-range electrostatics. PET-MAD's energies favour large dipoles more than r²SCAN's do, so it probably exaggerates differences between layers. The slab's free faces can set its gap. The melt's height is fixed by an assumed volume for each oxide, which the added thickness mostly repeats.", "note": "This is one small glass. Its step scatters from glass to glass by 0.6 to 1.2 V, depending on the layer, so only the mean of many is a prediction. A state's shares are as the DFT code divides it among the atoms, and another division would give other shares.", "zero_of_the_shifts": "The blank only adds HfO₂ to HfO₂, which should shift nothing, yet its vacuum step lies 0.41 ± 0.05 V from that of the stack with no layer, for an unknown cause. So the zero of these shifts is unsure by about that much, and those from the blank were mostly more negative than the measured ones. This layer's mean shift is negative from the blank and positive from the stack with no layer, so the calculation doesn't show which way it moves a threshold.", "threshold_shift_of_all_cells_V": {"mean": -0.137, "standard_error": 0.065, "cells": 120, "mean_from_the_stack_with_no_layer": 0.294}, "r2SCAN": {"vacuum_step_hafnia_less_silica_eV": -0.948, "slab_gap_eV": 3.029, "highest_filled_state_shares": {"Si": 0.0, "O": 0.95, "Hf": 0.05, "Sn": 0.0, "Ti": 0.0}, "lowest_empty_state_shares": {"Si": 0.02, "O": 0.2, "Hf": 0.0, "Sn": 0.01, "Ti": 0.77}, "threshold_shift_V": -0.568, "largest_force_left_eV_per_angstrom": 0.102, "dopants": {"Sn": {"effective_coordination_number": 4.99, "oxygen_bond_angstrom": 2.023, "share_of_its_oxygens_on_Si": 0.31, "share_of_its_oxygens_on_Hf": 0.42}, "Ti": {"effective_coordination_number": 3.96, "oxygen_bond_angstrom": 1.846, "share_of_its_oxygens_on_Si": 0.29, "share_of_its_oxygens_on_Hf": 0.33}}, "Si_O_Si_bridges": 40, "oxygens_on_one_Si": 16, "O_O_bonds": 0}, "structure_from_the_learned_potentials": {"cell_angstrom": [10.5, 10.5, 31.0], "elements": "Si Si O O O Si O Si Si O O Si O O Si O O O O O O Si O O Si Si Si Si O O O Si O O O O Si O Si O O O O O Si O O O Si O O Si O Si O O Si O O O Si O Si O O O O O Si O Si O Hf O Hf O O O O O O O O O Hf Hf Hf Hf O O O O O O O Hf Hf Hf O O O O O Hf Hf O O O O Hf O Hf O O O Hf O Hf Hf O Hf O O Hf O O O O Hf Hf Hf O Hf O O O O O Hf O Hf O O O O Sn O O O O O Ti O O Ti O Sn Sn O O Ti O Ti Sn O O O O O Ti O Ti O O O O Sn Sn O O", "tags": "110100111011100001001011010000100110001000000011011111000101111100111011111111111121212121222112112221222221222212122122121212212121112121111222111111111111111111111111111111111111", "positions_angstrom": [[8.196, 4.818, 10.649], [5.729, 7.544, 9.792], [6.332, 1.3, 5.482], [2.056, 7.427, 14.587], [5.314, 8.679, 8.69], [4.929, 1.329, 6.336], [9.465, 0.058, 21.525], [1.142, 2.169, 10.564], [6.856, 9.814, 14.621], [9.841, 3.925, 7.209], [0.275, 0.892, 11.153], [6.492, 1.272, 12.271], [9.018, 6.276, 10.655], [1.359, 10.039, 5.729], [8.41, 9.022, 7.676], [3.289, 8.158, 5.909], [5.456, 6.79, 6.705], [5.184, 1.658, 11.445], [3.045, 9.826, 7.922], [9.927, 9.384, 7.247], [4.508, 6.617, 10.293], [8.284, 3.799, 7.671], [3.834, 3.893, 12.03], [9.298, 1.693, 13.233], [10.483, 0.13, 6.374], [9.327, 7.183, 11.976], [7.74, 1.018, 6.256], [6.879, 6.454, 7.4], [4.402, 2.863, 6.416], [0.426, 1.409, 7.244], [6.422, 10.027, 16.155], [3.821, 6.833, 6.688], [3.861, 0.31, 5.645], [3.578, 2.278, 15.143], [6.145, 8.543, 13.956], [8.003, 7.577, 7.071], [0.567, 2.962, 7.635], [3.082, 6.84, 8.166], [2.331, 4.49, 11.868], [7.867, 2.301, 7.243], [8.279, 9.181, 9.268], [9.19, 0.723, 5.503], [6.716, 6.516, 9.019], [3.444, 5.372, 6.062], [4.472, 10.071, 8.695], [1.948, 3.514, 7.061], [7.037, 2.766, 12.661], [4.198, 10.193, 10.268], [2.856, 9.693, 6.291], [6.33, 0.537, 13.676], [9.088, 3.918, 11.685], [3.427, 5.795, 9.38], [6.522, 8.316, 10.984], [8.612, 3.134, 13.015], [8.104, 3.951, 9.263], [0.556, 2.949, 9.253], [3.469, 4.04, 7.011], [3.474, 9.542, 15.478], [7.447, 10.14, 7.038], [7.652, 4.993, 19.908], [3.315, 2.181, 16.784], [3.197, 0.463, 12.645], [1.014, 6.489, 13.827], [8.339, 6.641, 13.134], [3.98, 4.497, 8.516], [5.157, 0.792, 7.869], [2.295, 5.351, 10.451], [7.499, 0.342, 11.322], [3.75, 0.92, 11.231], [7.414, 4.981, 6.975], [7.762, 9.331, 10.777], [9.035, 8.833, 11.727], [7.663, 6.411, 21.446], [4.177, 5.158, 19.558], [7.655, 1.147, 21.38], [4.125, 7.639, 19.905], [1.975, 1.158, 16.608], [6.057, 5.892, 18.038], [9.173, 5.927, 17.664], [4.239, 7.052, 16.38], [5.829, 5.34, 21.639], [0.6, 10.174, 19.583], [2.374, 9.566, 25.509], [5.912, 7.857, 21.853], [2.372, 2.882, 23.984], [2.617, 3.697, 19.83], [5.871, 8.131, 23.989], [9.4, 9.094, 20.079], [4.122, 6.728, 23.503], [5.863, 2.657, 21.922], [9.373, 9.562, 25.514], [7.622, 9.25, 23.697], [2.371, 1.506, 25.456], [9.457, 5.328, 21.602], [1.743, 1.942, 19.45], [4.124, 0.217, 25.081], [2.336, 9.083, 20.006], [0.464, 1.876, 17.8], [2.372, 6.756, 25.459], [0.622, 9.25, 23.694], [0.625, 6.729, 23.503], [5.858, 0.131, 21.687], [0.622, 4.0, 23.691], [5.872, 2.883, 23.984], [7.623, 0.216, 25.082], [2.37, 4.315, 25.51], [7.62, 6.73, 23.503], [2.353, 5.258, 21.343], [4.121, 1.479, 23.5], [7.623, 5.466, 25.082], [0.625, 1.478, 23.498], [9.372, 2.882, 23.983], [8.851, 8.788, 17.86], [5.874, 4.311, 25.513], [5.743, 8.439, 18.178], [4.122, 5.466, 25.085], [7.624, 1.478, 23.499], [5.885, 9.118, 20.272], [0.623, 5.466, 25.082], [9.373, 6.753, 25.457], [0.649, 1.246, 21.154], [4.123, 4.0, 23.696], [2.393, 7.827, 21.8], [9.372, 8.132, 23.988], [9.621, 0.779, 16.844], [4.125, 9.252, 23.692], [9.372, 1.502, 25.452], [0.625, 7.69, 19.86], [2.373, 8.132, 23.987], [4.072, 1.176, 21.378], [0.623, 0.217, 25.08], [9.333, 7.863, 21.797], [4.051, 6.372, 21.442], [9.39, 2.603, 21.88], [5.872, 9.56, 25.518], [2.306, 0.033, 21.493], [9.373, 4.313, 25.511], [2.355, 2.633, 21.768], [5.908, 3.832, 20.272], [2.898, 3.456, 17.685], [0.666, 6.421, 21.382], [5.873, 1.5, 25.451], [7.623, 4.0, 23.694], [5.87, 6.751, 25.459], [2.677, 1.695, 10.284], [4.652, 9.864, 17.129], [7.638, 7.637, 19.841], [1.286, 3.254, 11.748], [7.407, 2.526, 19.933], [0.838, 0.043, 13.862], [0.593, 8.922, 16.266], [8.465, 5.765, 14.702], [0.329, 7.245, 12.53], [6.708, 5.054, 11.208], [0.325, 5.316, 17.685], [0.144, 3.651, 17.035], [7.605, 7.184, 17.835], [9.194, 3.776, 20.231], [8.762, 3.985, 14.348], [4.185, 10.196, 19.862], [2.151, 7.998, 16.331], [6.442, 5.144, 14.392], [4.514, 6.691, 18.218], [5.44, 4.822, 12.657], [4.492, 1.289, 17.462], [7.42, 6.976, 15.832], [0.537, 4.736, 19.533], [7.591, 10.158, 19.921], [4.421, 6.396, 13.234], [9.44, 9.638, 16.309], [4.32, 2.594, 19.949], [10.055, 0.186, 12.697], [9.853, 2.058, 19.496], [1.781, 5.238, 13.175], [8.519, 9.731, 14.604], [1.735, 6.446, 17.287], [2.66, 0.597, 14.535], [5.477, 6.924, 14.81], [10.297, 6.112, 14.871], [2.975, 8.851, 17.941]]}, "structure_after_r2SCAN": {"cell_angstrom": [10.5, 10.5, 31.0], "elements": "Si Si O O O Si O Si Si O O Si O O Si O O O O O O Si O O Si Si Si Si O O O Si O O O O Si O Si O O O O O Si O O O Si O O Si O Si O O Si O O O Si O Si O O O O O Si O Si O Hf O Hf O O O O O O O O O Hf Hf Hf Hf O O O O O O O Hf Hf Hf O O O O O Hf Hf O O O O Hf O Hf O O O Hf O Hf Hf O Hf O O Hf O O O O Hf Hf Hf O Hf O O O O O Hf O Hf O O O O Sn O O O O O Ti O O Ti O Sn Sn O O Ti O Ti Sn O O O O O Ti O Ti O O O O Sn Sn O O", "tags": "110100111011100001001011010000100110001000000011011111000101111100111011111111111121212121222112112221222221222212122122121212212121112121111222111111111111111111111111111111111111", "positions_angstrom": [[8.202, 4.859, 10.62], [5.731, 7.546, 9.794], [6.332, 1.3, 5.482], [2.136, 7.536, 14.415], [5.314, 8.679, 8.69], [4.929, 1.329, 6.336], [9.556, 0.142, 21.329], [1.158, 2.179, 10.551], [6.892, 9.89, 14.537], [9.841, 3.925, 7.209], [0.285, 0.901, 11.121], [6.504, 1.331, 12.211], [9.029, 6.313, 10.597], [1.359, 10.039, 5.729], [8.41, 9.022, 7.676], [3.289, 8.158, 5.909], [5.456, 6.79, 6.705], [5.195, 1.712, 11.386], [3.045, 9.826, 7.922], [9.927, 9.384, 7.247], [4.508, 6.622, 10.282], [8.284, 3.799, 7.671], [3.856, 3.871, 12.06], [9.251, 1.717, 13.157], [10.483, 0.13, 6.374], [9.355, 7.215, 11.916], [7.74, 1.018, 6.256], [6.879, 6.454, 7.4], [4.402, 2.863, 6.416], [0.426, 1.409, 7.244], [6.486, 10.138, 16.066], [3.821, 6.833, 6.688], [3.861, 0.31, 5.645], [3.623, 2.414, 14.943], [6.166, 8.633, 13.865], [8.003, 7.577, 7.071], [0.567, 2.962, 7.635], [3.082, 6.84, 8.166], [2.365, 4.479, 11.871], [7.867, 2.301, 7.243], [8.279, 9.181, 9.268], [9.19, 0.723, 5.503], [6.716, 6.516, 9.019], [3.444, 5.372, 6.062], [4.472, 10.071, 8.695], [1.948, 3.514, 7.061], [7.026, 2.84, 12.628], [4.212, 10.215, 10.262], [2.856, 9.693, 6.291], [6.343, 0.62, 13.619], [9.099, 3.966, 11.659], [3.434, 5.797, 9.378], [6.524, 8.329, 10.98], [8.622, 3.184, 12.985], [8.104, 3.951, 9.263], [0.556, 2.949, 9.253], [3.469, 4.04, 7.011], [3.551, 9.665, 15.361], [7.447, 10.14, 7.038], [7.743, 5.076, 19.716], [3.39, 2.338, 16.582], [3.178, 0.506, 12.568], [1.076, 6.561, 13.73], [8.397, 6.657, 13.089], [3.98, 4.497, 8.516], [5.157, 0.792, 7.869], [2.318, 5.33, 10.453], [7.489, 0.379, 11.267], [3.764, 0.969, 11.175], [7.414, 4.981, 6.975], [7.753, 9.352, 10.766], [9.037, 8.864, 11.705], [7.748, 6.484, 21.254], [4.253, 5.248, 19.355], [7.736, 1.23, 21.177], [4.212, 7.727, 19.72], [2.043, 1.302, 16.424], [6.15, 5.998, 17.873], [9.222, 6.041, 17.456], [4.286, 7.113, 16.224], [5.91, 5.415, 21.426], [0.689, 10.258, 19.403], [2.469, 9.622, 25.308], [6.003, 7.921, 21.656], [2.466, 2.938, 23.783], [2.693, 3.789, 19.626], [5.966, 8.187, 23.789], [9.496, 9.185, 19.898], [4.217, 6.783, 23.303], [5.965, 2.726, 21.71], [9.468, 9.618, 25.313], [7.716, 9.305, 23.496], [2.466, 1.562, 25.255], [9.547, 5.394, 21.408], [1.81, 2.047, 19.224], [4.219, 0.272, 24.88], [2.411, 9.159, 19.822], [0.508, 2.02, 17.592], [2.467, 6.812, 25.258], [0.717, 9.305, 23.493], [0.72, 6.784, 23.302], [5.937, 0.203, 21.495], [0.717, 4.055, 23.49], [5.967, 2.938, 23.783], [7.718, 0.271, 24.881], [2.464, 4.37, 25.31], [7.715, 6.785, 23.302], [2.43, 5.333, 21.141], [4.216, 1.534, 23.299], [7.717, 5.522, 24.882], [0.719, 1.533, 23.297], [9.467, 2.938, 23.783], [8.953, 8.898, 17.696], [5.968, 4.366, 25.312], [5.827, 8.533, 18.004], [4.216, 5.522, 24.884], [7.718, 1.534, 23.298], [5.977, 9.201, 20.095], [0.718, 5.521, 24.881], [9.467, 6.808, 25.256], [0.74, 1.33, 20.951], [4.217, 4.056, 23.495], [2.486, 7.895, 21.605], [9.467, 8.188, 23.787], [9.701, 0.885, 16.642], [4.22, 9.308, 23.492], [9.467, 1.558, 25.252], [0.72, 7.771, 19.67], [2.468, 8.188, 23.786], [4.163, 1.257, 21.176], [0.718, 0.272, 24.879], [9.423, 7.927, 21.597], [4.129, 6.447, 21.249], [9.494, 2.68, 21.669], [5.966, 9.616, 25.317], [2.409, 0.111, 21.285], [9.468, 4.368, 25.31], [2.432, 2.698, 21.556], [5.988, 3.911, 20.068], [2.97, 3.607, 17.481], [0.745, 6.495, 21.191], [5.968, 1.556, 25.25], [7.718, 4.056, 23.493], [5.964, 6.807, 25.258], [2.69, 1.73, 10.224], [4.714, 10.007, 17.033], [7.723, 7.728, 19.658], [1.318, 3.24, 11.755], [7.484, 2.608, 19.725], [0.828, 0.136, 13.822], [0.691, 9.034, 16.112], [8.546, 5.815, 14.678], [0.374, 7.274, 12.422], [6.724, 5.107, 11.186], [0.39, 5.441, 17.488], [0.206, 3.786, 16.821], [7.673, 7.318, 17.666], [9.276, 3.86, 20.029], [8.816, 4.028, 14.316], [4.29, 10.303, 19.627], [2.248, 8.1, 16.165], [6.494, 5.167, 14.375], [4.597, 6.771, 18.051], [5.499, 4.758, 12.653], [4.568, 1.448, 17.254], [7.477, 7.098, 15.683], [0.605, 4.836, 19.319], [7.677, 10.246, 19.741], [4.518, 6.395, 13.113], [9.532, 9.734, 16.142], [4.392, 2.691, 19.761], [10.048, 0.212, 12.656], [9.917, 2.148, 19.281], [1.808, 5.253, 13.161], [8.557, 9.798, 14.47], [1.804, 6.57, 17.13], [2.676, 0.695, 14.442], [5.546, 6.978, 14.671], [10.371, 6.21, 14.798], [3.057, 8.954, 17.777]]}, "run_times": ["melt and quench of 2 cells with the learned potential PET-MAD, 64 runs (180 atoms): 2,502 to 6,397 s each on 4 vCPUs (AMD EPYC, Intel Xeon).", "r²SCAN relaxation, 127 runs (180 atoms): 124 to 801 s each on 16 vCPUs (AMD EPYC, Intel Xeon).", "HSE06 single point, 4 runs (180 atoms): 538 to 1,555 s each on 16 vCPUs (AMD EPYC, Intel Xeon)."]}